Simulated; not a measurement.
{"formula": "MgMo2Ir3", "space_group": "P4/mmm", "property": "Mössbauer parameters", "of": {"nucleus": "193Ir"}, "method": {"name": "r²SCAN", "program": "dft", "known_error": "These runs use's own PAW data, which differ from the ground state's."}, "notes": ["Spin–orbit coupling is left out, which can move the gradients at and beside Ir. In our tests it moved some heavy elements' by next to nothing, and Bi's in Bi₂Se₃ by over half."], "caution": "Some of these results are doubtful; see the notes after them.", "values": {"sites": {"Ir1": {"isomer_shift_mm_per_s": 0.92, "quadrupole_splitting_mm_per_s": 0.06}, "Ir2": {"isomer_shift_mm_per_s": 0.9, "quadrupole_splitting_mm_per_s": 3.13, "Vzz_1e21_V_per_m2": 20.3, "asymmetry": 0, "Vzz_axis": "along c"}}, "mean_isomer_shift_mm_per_s": 0.91}, "structure": {"cell": {"a": 2.815, "c": 11.238}, "sites": [["Mg", "1a", 0, 0, 0], ["Mo", "2g", 0, 0, 0.3285], ["Ir", "1d", 0.5, 0.5, 0.5], ["Ir", "2h", 0.5, 0.5, 0.1699]], "relaxed_in": "r²SCAN", "starting_structure": "a calculated one from the Alexandria database"}, "ground_state": {"method": "r²SCAN", "program": "dft", "energy_above_hull_meV_per_atom": 19, "magnetic_order": "none"}, "notes_on_the_results": {"notes": ["The parameters are for atoms at rest. Velocities are for the γ ray of 73 keV. The splitting has the sign of eQVzz, for the ground level's tabulated quadrupole moment Q of +751 mb (Stone, IAEA, INDC(NDS)-0833, 2021). A site's number counts its element's sites in the structure's order.", "At Ir1, a coarser mesh of k-points changes the quadrupole splitting by 0.02 mm/s.", "So its gradient, in 10²¹ V/m², isn't given as a value: Vzz = +0.38 along c and η = 0.", "By Löwdin's projections in the DFT code, Ir1's d orbitals hold 7.87 electrons, and dxy + dx²−y² − (dxz + dyz)/2 − dz² is −0.01, with z along the axis of Vzz; Ir2's d orbitals hold 8.12 electrons, and dxy + dx²−y² − (dxz + dyz)/2 − dz² is −0.07, with z along the axis of Vzz. These counts move charge from anions to cations, so they compare only between sites with like neighbours, and to about 0.03 electron. A positive imbalance makes Vzz more positive, but uneven p orbitals, which aren't counted, often outweigh it.", "The isomer shift is against Ir metal, from the density at the nucleus by a straight line that is fitted to the measured shifts of 7 sites. So few sites make the known error itself unsure, and five of them are complex ions, which we calculated in salts of our own choice."]}, "run_times": {"this_property": ["r²SCAN single point with electric field gradients (6 atoms, 4,410 k-points): 49 s on 4 vCPUs (Intel Xeon).", "r²SCAN single point with electric field gradients on a coarser k-mesh as a check (6 atoms, 2,048 k-points): 32 s on 4 vCPUs (Intel Xeon).", "r²SCAN single point (6 atoms, 972 k-points): 16 s on 4 vCPUs (AMD EPYC).", "Together these used 6.5 vCPU-minutes."]}}